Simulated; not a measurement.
{"material": "amorphous Si₅₂B₂₈Ge₁₂Sr₈ oxide", "family": "silicate glasses and oxynitrides", "design": {"base": "Si", "second": "B", "second_percent": 28, "third": "Sr", "third_percent": 8, "fourth": "Ge", "fourth_percent": 12, "nitrogen": 0}, "nominal_atomic_percent": {"B": 10.07, "Ge": 4.32, "O": 64.03, "Si": 18.71, "Sr": 2.88}, "method": "The learned potential PET-MAD-S 1.6 cooled 6 melts of about 100 atoms (starting temperature 4000 to 4500 K) at 110 to 120 K/ps, with its pressure corrected to DFT's, to 45% of their starting temperature, and then to 300 K in a few ps. r²SCAN+rVV10 then relaxed each glass's atoms and volume at 0 K. Springs kept the hot anions from pairing. So fast a quench leaves more disorder than a real glass has, and the composition may really crystallise or unmix. VASP then calculated the cells in r²SCAN+rVV10 at one k-point, without spin. A cell counts as relaxed if no force is over 0.15 eV/Å. A learned potential proposes how the ions follow a strain or a field, and directions in which it slides are pinned. That can leave one cell's modulus a fifth too high. The moduli are Voigt's averages, an upper bound. Neighbours are counted within 1.32 times the cation's usual distance to its three nearest anions, and their means are over the cations. The mean bond length averages each kind of bond's median. The formation energy is from the elements' crystals and molecules, whose runs had their own cutoff and k-meshes, with no correction. The electrons' responses are plain r²SCAN's. The spectrum is of independent electrons on a finer mesh, with the empty bands raised by HSE06's shift. Tauc's line is fitted where α is 30,000 to 200,000 per cm, and no gap is given where it ends well below the cells' lowest transitions. The index is at 633 nm, from ε∞ in a finite field, with that spectrum's dispersion.", "check_against_measurements": {"summary": "Against measurements on dense films and bulk glasses of oxides and oxynitrides, this method's mean error, and its root-mean-square error in a change, were: density 1% low and 5% (45 cases); Young's modulus 18% low and 21% (29 cases); index 1% high and 3% (34 cases); dielectric constant κ 3% low and 37% (76 cases); Tauc gap 13% low and 23% (31 cases, and 1 with no value). Over amorphous materials of all sorts, they were 1% high and 2% for 50 bond lengths, and 1% high and 13% for 53 coordination numbers. No formation energy or thermal conductivity was compared.", "properties": {"density": {"bar": "met", "least_change_taken_as_resolved": "12%"}, "Young's modulus": {"bar": "missed, with an error in a change of 21% (23% among films), against a bar of 11% and 64% for predicting no change", "least_change_taken_as_resolved": "26%"}, "refractive index": {"bar": "missed, with an error in a change of 4.1% among films, against a bar of 3.5% and 19% for predicting no change", "least_change_taken_as_resolved": "7%"}, "dielectric constant κ": {"bar": "missed, with an error in a change of 37% (45% among films), against a bar of 15% and 90% for predicting no change", "least_change_taken_as_resolved": "45%"}, "Tauc gap": {"bar": "missed, with an error in a change of 23%, against a bar of 9% and 39% for predicting no change", "least_change_taken_as_resolved": "26%"}, "mean bond length": {"bar": "missed, with an error in a change of 2.7% among films, against a bar of 2% and 22% for predicting no change", "least_change_taken_as_resolved": "4%"}, "mean coordination number": {"bar": "missed, with an error in a change of 13% (15% among films), against a bar of 10% and 69% for predicting no change", "least_change_taken_as_resolved": "17%"}}}, "density_g_per_cm3": {"mean": 2.572, "standard_error": 0.042, "cells": 6}, "youngs_modulus_gpa": {"mean": 51.214, "standard_error": 3.756, "cells": 6}, "refractive_index": {"mean": 1.515, "standard_error": 0.011, "cells": 4}, "static_dielectric_constant": {"mean": 4.853, "standard_error": 0.109, "cells": 4}, "tauc_gap_ev": {"mean": 6.429, "standard_error": 0.207, "cells": 4}, "mean_coordination": {"mean": 3.949, "standard_error": 0.032, "cells": 6}, "mean_bond_length_angstrom": {"mean": 1.71, "standard_error": 0.01, "cells": 6}, "formation_energy_ev_per_atom": {"mean": -2.729, "standard_error": 0.008, "cells": 6}, "reuss_lower_bound_on_youngs_modulus_gpa": 43.736, "neighbours": {"B": {"O": {"number": 3.1, "median_distance_angstrom": 1.373}}, "Ge": {"O": {"number": 4.115, "median_distance_angstrom": 1.748}}, "O": {"B": {"number": 0.486, "median_distance_angstrom": 1.373}, "Ge": {"number": 0.279, "median_distance_angstrom": 1.748}, "Si": {"number": 1.172, "median_distance_angstrom": 1.621}, "Sr": {"number": 0.279, "median_distance_angstrom": 2.631}}, "Si": {"O": {"number": 4.009, "median_distance_angstrom": 1.621}}, "Sr": {"O": {"number": 6.294, "median_distance_angstrom": 2.631}}}, "spectrum": {"note": "Near and below the gap it includes the defect states that so fast a quench leaves.", "photon_energy_ev": [5.4, 5.9, 6.4, 6.9, 7.4, 7.9, 8.4, 8.9, 9.4], "epsilon_2": [0.003, 0.011, 0.043, 0.058, 0.152, 0.315, 0.517, 0.728, 0.88]}, "notes_on_the_results": {"remarks": ["HSE06's highest filled and lowest empty levels at Γ, which may be a defect's, lie 5.19, 5.41, 5.28, 5.30 eV apart in the cells. It puts the six levels on each side of the gap 1.24 eV further apart, on average, than r²SCAN does.", "Tauc's line is fitted to the cells' mean r²SCAN spectrum of independent electrons, raised by that much, where α is 30,000 to 200,000 cm⁻¹. α first reaches 10,000 cm⁻¹ at 6.75 eV and 100,000 cm⁻¹ at 8.20 eV.", "The cells' own indices are 1.539, 1.492, 1.527, 1.502, and those cells' mean density is 2.583 g/cm³."]}, "run_times": ["melt and quench on the learned potential PET-MAD-S 1.6 (with VASP's single points, to correct its pressure), 6 runs (98 to 100 atoms): 5,248 to 8,824 s each on 4 vCPUs (AMD EPYC, Intel Xeon).", "r²SCAN+rVV10 relaxation in VASP, 6 runs (98 to 100 atoms): 411 to 1,525 s each on 16 vCPUs (AMD EPYC, Intel Xeon).", "r²SCAN response to a field in VASP, 4 runs (100 atoms): 1,195 to 1,923 s each on 16 vCPUs (AMD EPYC).", "r²SCAN response to a field in VASP (again, by damped steps, as the Born charges had missed their sum rule), 2 runs (100 atoms): 1,180 to 2,318 s each on 16 vCPUs (AMD EPYC, Intel Xeon).", "r²SCAN+rVV10 force constants in VASP, 4 runs (100 atoms): 841 to 1,631 s each on 16 vCPUs (AMD EPYC).", "r²SCAN+rVV10 elastic constants in VASP, 6 runs (98 to 100 atoms): 1,413 to 2,130 s each on 16 vCPUs (AMD EPYC).", "HSE06 levels in VASP, 4 runs (100 atoms): 159 to 213 s each on 16 vCPUs (AMD EPYC, Intel Xeon).", "r²SCAN optical spectrum in VASP, 4 runs (100 atoms): 497 to 882 s each on 16 vCPUs (AMD EPYC)."]}